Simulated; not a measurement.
{"formula": "SiP2O7", "space_group": "P6_3/m", "property": "electronic permittivity and Born charges", "method": {"name": "HSE06 perturbation theory, with the ions held, on the structure from r²SCAN", "program": "dft", "known_error": "In our tests of HSE06 on 19 crystals without moments, the electronic permittivity was typically 2% from the measured one, and at worst 35% too low."}, "notes": ["The indices and the reflectance, at normal incidence, hold well below the gap and above the vibrations, and the polarisability is by Clausius and Mossotti's relation. A single permittivity is a mean over directions, and the single index and the reflectance follow from the mean electronic permittivity. The principal indices are listed lowest first, and the birefringence is their spread.", "Tensors have x along a and y in the plane of a and b, and a Born tensor is that of the atom at its site's listed position, with a row for each direction of the field. An element's sites are numbered in the structure's order.", "The structure's stability wasn't tested in HSE06.", "The remaining notes are on the crystal's structure and ground state.", "A real form can lie above another if it is made at high pressure or temperature. DFT can also misrank two forms, as r²SCAN puts rutile above anatase, and hcp Co above bcc.", "The gap in r²SCAN is typically 20 to 30% too narrow, by our tests."], "values": {"electronic_permittivity": 2.47, "refractive_index": 1.57, "principal_refractive_indices": [1.572, 1.572, 1.573], "birefringence": 0.001, "reflectance_below_the_gap": 0.05, "electronic_polarisability_Å3_per_formula_unit": 9.12, "electronic_permittivity_tensor": [[2.47, 0, 0], [0, 2.47, 0], [0, 0, 2.47]], "born_charges_e": [{"site": "Si", "mean": 4.26, "tensor": [[4.54, 0.62, 0], [-0.62, 4.54, 0], [0, 0, 3.7]]}, {"site": "P", "mean": 3.94, "tensor": [[3.64, -0.33, 0], [0.33, 3.64, 0], [0, 0, 4.53]]}, {"site": "O1", "mean": -1.99, "tensor": [[-0.84, 0.01, 0], [-0.01, -0.84, 0], [0, 0, -4.3]]}, {"site": "O2", "mean": -1.69, "tensor": [[-1.2, -0.12, 0], [-0.13, -2.46, -0.63], [-0.06, -0.72, -1.41]]}]}, "structure": {"cell": {"a": 4.72, "c": 12.032}, "sites": [["Si", "2b", 0, 0, 0], ["P", "4f", "1/3", "2/3", 0.12], ["O", "2c", "1/3", "2/3", 0.25], ["O", "12i", 0.064, 0.3298, 0.086]], "relaxed_in": "r²SCAN", "starting_structure": "a calculated one from the Open Quantum Materials Database"}, "ground_state": {"method": "r²SCAN", "program": "dft", "energy_above_hull_meV_per_atom": 6, "magnetic_order": "none"}, "notes_on_the_results": {"notes": ["The remaining notes are on the crystal's structure and ground state.", "The crystal lies 6 meV per atom above another structure of this formula, a measured one (COD 8103663) in space group P2_1/c."]}, "run_times": {"this_property": ["HSE06 single point (20 atoms, 18 k-points): 9 s on 16 vCPUs (AMD EPYC).", "HSE06 DFPT permittivity and Born charges with their ground state (20 atoms, 18 k-points, further k-points of its own for the field's response): 35 s on 16 vCPUs (AMD EPYC).", "Together these used 12 vCPU-minutes."]}}